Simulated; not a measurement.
{"formula": "Si3N4", "space_group": "P6_3/m", "property": "point defect", "of": {"defect": "Ce on Si's site"}, "method": {"name": "DD-RSH-CAM supercell at one k-point, with the atoms relaxed from where r²SCAN left them after a search in PBEsol, and corrected for its size, with r²SCAN's changes of energy in a larger supercell of 168 atoms", "program": "VASP 6.6.1, with our DFT code for the band gap and the permittivities, and pydefect 0.10.1 for the correction", "known_error": "Levels of a 4f shell weren't checked against measurement, but in r²SCAN Eu's lay 1.1 and 2.9 eV nearer the valence band, in two crystals, than an empirical model of spectra puts them; those tests had no larger supercell and no relaxation in the hybrid. This method failed a later check on impurities of many sorts, though it would have passed without the cases in Ge. It missed 6 of 24 measured levels, and we allowed at most a fifth. With each missed one put at a band edge, it was off by 19% of the gap on average, and a guess of mid-gap by 28%. That leaves out 82 more, which it hadn't settled or hadn't been run for. Of the 17 in hosts other than Ge it missed 3, and was off by 14%, against that guess's 25%."}, "notes": ["The remaining notes are on the crystal's structure and ground state.", "The gap in r²SCAN is typically 20 to 30% too narrow, by our tests."], "caution": "Some of these results are doubtful; see the notes after them.", "structure": {"cell": {"a": 7.606, "c": 2.906}, "sites": [["Si", "6h", 0.1755, 0.4061, 0.25], ["N", "2c", "1/3", "2/3", 0.25], ["N", "6h", 0.3303, 0.2991, 0.25]], "relaxed_in": "r²SCAN", "starting_structure": "a measured one from the Crystallography Open Database"}, "values": {"host_band_gap_eV": 6.92, "stable_charges": null, "transition_levels": [{"charges": "0/-1", "above_valence_band_eV": 3.72, "below_conduction_band_eV": 3.19}, {"charges": "-1/-2", "above_valence_band_eV": 6.62, "below_conduction_band_eV": 0.3}, {"charges": "-2/-3", "above_valence_band_eV": 6.91, "below_conduction_band_eV": 0.0}], "capture_of_a_carrier": {"charge_before": -1, "captures": "hole", "zero_phonon_line_eV": 3.72, "relaxation_energy_eV": 0.86, "mean_phonon_energy_meV": 104, "huang_rhys_factor": 8.3, "classical_barrier_to_nonradiative_capture_eV": 2.39, "emission_peak_if_radiative_eV": 2.86, "emission_width_at_300_K_eV": 0.72}}, "ground_state": {"method": "r²SCAN", "program": "our DFT code", "energy_above_hull_meV_per_atom": 0, "magnetic_order": "none"}, "notes_on_the_results": {"notes": ["Charges from +2 to −4 were calculated, in a supercell of 84 atoms whose images lie 9.6 Å apart. There, at one mean-value k-point, away from Γ, VASP relaxed 40 defect structures with PBEsol, and then, with r²SCAN, the best at each charge that the defect held. A relaxation stops, often at its first step in the second functional, once it is predicted to gain under 4 meV more in the first or 8 meV in the second, and that gain is counted. One that runs out of steps may have up to 50 meV left. The size correction (after Kumagai and Oba) uses a static permittivity of 7.7.", "VASP then relaxed the perfect cell and seven of the defect's structures in DD-RSH-CAM, on the same lattice. The perfect cell's atoms moved by up to 0.01 Å, which gained 0.00 eV, and the defect's structures were given the same moves beforehand. The valence-band top is the perfect cell's highest level, moved by r²SCAN's step from its k-point to the true top. The gap of 6.92 eV is DD-RSH-CAM's by our DFT code on r²SCAN's structure, plus the 0.01 eV by which relaxing widened it at the cell's k-point. DD-RSH-CAM's share of exact exchange falls from 100% at short range to 25% at long range, which is the inverse of the crystal's electronic permittivity, and is half way between at 0.3 Å.", "A charge of +2 isn't counted, since in r²SCAN the last carrier at +2 lies on the host, and is repelled by the defect.", "With r²SCAN, VASP also relaxed the states that are stable or nearly so in a larger supercell, of 168 atoms whose images lie 13.2 Å apart, and corrected them likewise. That changed their energies by +0.18 eV at +2, +0.15 eV at +1, −0.09 eV at 0, −0.10 eV at −1, −0.12 eV at −2 and +0.11 eV at −3. DD-RSH-CAM wasn't run in that cell, and its energies at those charges are given the same changes. A still larger cell might move a level by up to as much again, either way.", "As the Fermi level rises through the gap, the defect's charge seems to go from +2 to 0, then −1, then −2, then −3. (+2/0) isn't settled, and came out 0.64 eV above the valence-band top and 6.28 eV below the conduction-band bottom. It takes more than one electron at once, but there the charge +1 lies 0.07 eV higher, so near that a negative U isn't shown. (0/−1) lies 3.72 eV above the valence-band top and 3.19 eV below the conduction-band bottom. (−1/−2) lies 6.62 eV above the valence-band top and 0.30 eV below the conduction-band bottom. (−2/−3) lies 6.91 eV above the valence-band top and 0.00 eV below the conduction-band bottom.", "Counting from the valence-band top, the study from r²SCAN's energies, in HSE06's gap of 5.8 eV, has (+2/+1) at 0.12 eV; (+1/0) at 0.63 eV; (0/−1) at 3.34 eV; (−1/−2) at 5.72 eV. That puts (+2/+1) 5.65 eV, (+1/0) 5.14 eV, (0/−1) 2.43 eV and (−1/−2) 0.05 eV below HSE06's conduction-band bottom. Not all of that study's levels are settled.", "At a charge of 0, it has 4 N at 2.09 to 2.13 Å, where Si had 4 N at 1.73 Å. At a charge of −1, with one unpaired electron and 97% of the atoms' spin on one Ce, it has 4 N at 2.19 Å, where Si had 4 N at 1.73 Å. At a charge of −2, with two unpaired electrons and 85% of the atoms' spin on one Ce, it has 4 N at 2.19 to 2.27 Å, where Si had 4 N at 1.73 Å, and lies 0.3 Å off the site. At a charge of +2, with two unpaired electrons and 75% of the atoms' spin on one N, it has 4 N at 2.13 to 2.42 Å, where Si had 4 N at 1.73 Å (of which 1 N is now 4.07 Å away), and lies 2.1 Å off the site. At a charge of −3, with one unpaired electron and 96% of the atoms' spin on one Ce, it has 4 N at 2.20 to 2.24 Å, where Si had 4 N at 1.73 Å, and 2 N atoms have moved 0.6 to 0.8 Å away from the defect's site.", "The defect's own relaxation in DD-RSH-CAM gained 0.12 eV at +2, 0.06 eV at +1, 0.04 eV at 0, 0.02 eV at −1, 0.09 eV at −2, 0.08 eV at −3 and 0.08 eV at −4.", "At a charge of −1 the defect can capture a hole from the valence-band top, which frees 3.72 eV. The atoms then move, by 1.0 amu^½ Å in mass-weighted distance, and give 0.86 eV to phonons, so the emission peaks at 2.86 eV. Of that relaxation, 0.25 eV is the correction for the cell's size, mostly for the ions' polarisation beyond it. The motion and its forces are only those within the cell. By the forces that set off that motion, the phonons' mean energy is 104 meV, and so the Huang–Rhys factor is 8.3. That makes the band 0.70 eV wide at half its height in the cold, and 0.72 eV at 300 K. The two states' parabolas cross 2.4 eV up, which is the classical barrier to capture without light. Any error in DD-RSH-CAM's gap passes into these energies. Stiff modes rule the phonons' mean energy, so the Huang–Rhys factor is a lower bound. This isn't the light of a transition within Ce's own d or f shells, which wasn't calculated. This hybrid's light wasn't checked against measurement.", "Where Ce has a partly filled d or f shell, its levels are less sure, since its starting structures and spins come from semilocal functionals, and a hybrid too can misplace such a shell. Spin–orbit coupling is left out, though it is strong in the f shell of Ce. That near the conduction-band bottom, and at so high a charge, (−1/−2) and (−2/−3) may not lie in the gap at all, given the error of the correction for the cell's size.", "Each charge's spin was chosen at a k-point that splits degenerate levels, and in PBEsol unless another came close there, so a higher one may be the true one. At a charge of +2 it has moved so far that it is really an interstitial beside a vacancy. An electron that might trap itself beside it wasn't sought. Only the nearest neighbours are listed, so longer bonds may be left out.", "In the study in r²SCAN, the last electron at a charge of −2 and −3 is bound hardly more deeply, if at all, than one that traps itself in the perfect crystal, which gains perhaps 0.28 eV with its self-interaction avoided. So it may belong or pass to the host, and those charges may not be stable.", "The functionals r²SCAN and HSE06 agree that this defect can turn positive (a donor level) or negative (an acceptor level), but not on its charges: in r²SCAN it is stable at a charge of +1, 0, −1 and −2; in HSE06 at +1, 0 and −1. A level counts here however deep it is, and needn't dope the crystal. Further charges may be stable in r²SCAN. The defect has no settled list of charges in DD-RSH-CAM. Of the levels that can be compared, (+1/0) differs most: r²SCAN and HSE06 put it 11% and 3% of the way up their gaps, and differ by 8% of the gap. These results aren't independent: each hybrid starts from r²SCAN's structures and spins and tries no other charge, and r²SCAN takes HSE06's band edges.", "Across a series of dopants on Si's site in this crystal, r²SCAN, HSE06 and DD-RSH-CAM mostly agree on the trend of the levels that all three give as values. Among 17 dopants, 121 pairs of those levels have the same charges and lie at least 5% of the gap apart in some functional, and all three put 120 of these pairs in the same order. That leaves out any level that one of them doesn't settle, on which they may agree less. On whether a dopant can turn positive, negative, both or neither anywhere in the gap, they agree for 11 of the 12 whose stable charges all three give."]}, "run_times": {"this_property": ["Our DFT code, r²SCAN DFPT permittivity and Born charges with their ground state (14 atoms, 72 k-points, further k-points of its own for the field's response): 6 s on 16 vCPUs (Intel Xeon).", "Our DFT code, RPA@r²SCAN dielectric matrix at one q-point with its ground state (14 atoms, 3 k-points, 1,307 empty bands, 150 eV screening cutoff): 10 s on 16 vCPUs (AMD EPYC).", "Our DFT code, DD-RSH-CAM single point (14 atoms, 63 k-points): 14 s on 16 vCPUs (AMD EPYC).", "Our DFT code, DD-RSH-CAM's screened stand-in single point with band energies (14 atoms, 63 k-points, bands at 6 k-points): 41 s on 16 vCPUs (AMD EPYC).", "Our DFT code, r²SCAN single point (14 atoms, 72 k-points): 5 s on 4 vCPUs (AMD EPYC).", "Our DFT code, HSE06 single point with band energies (14 atoms, 63 k-points, bands at 6 k-points): 34 s on 16 vCPUs (AMD EPYC).", "Our DFT code, r²SCAN single point with band energies (14 atoms, 160 k-points, bands at 4 k-points): 6 s on 4 vCPUs (AMD EPYC).", "Our DFT code, r²SCAN DFPT Γ-point phonons, permittivity and Born charges with their ground state (14 atoms, 72 k-points, further k-points of its own for the field's response): 18 s on 16 vCPUs (AMD EPYC).", "pydefect, finite-size charge corrections, 56 runs: 1 to 3 s each on 4 vCPUs, summing to 2.4 min.", "Its runs, timed or not, include those on the perfect crystal, and the semilocal search for the defect's structures."]}}